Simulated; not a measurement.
{"formula": "MgS", "space_group": "F-43m", "property": "relaxed structure and ground state", "method": {"name": "r²SCANh", "program": "dft", "in_general": "The crystal is relaxed with density functional theory in a plane-wave PAW code, using r²SCANh, a hybrid of r²SCAN with a tenth of exact exchange, with spin. DFT starts from a learned potential's guess (PET-MAD or PET-OMat) where that lies near the starting structure, and from the starting structure too where the guess goes far. A few collinear magnetic orders are tried wherever a moment survives, and the relaxation keeps the starting symmetry unless such an order lowers it. All this is at 0 K, for perfectly ordered crystals, without zero-point energy, spin–orbit coupling, a Hubbard U or long-range dispersion forces. Here r²SCAN relaxes each crystal first and searches its magnetic orders. r²SCANh then relaxes it again on a coarser k-mesh, and its energy is corrected to the usual mesh by the change that r²SCAN shows between the two. That leaves an error of about 2 meV per atom in an insulator, and up to 20 in a metal. Where both functionals give a crystal no moments and a gap of over 0.15 eV, and r²SCAN shows that the coarser mesh displaces its structure, that is corrected in the same way."}, "values": {"volume_Å3_per_atom": 22.64, "density_g_per_cm3": 2.07, "formation_energy_eV_per_atom": -1.675, "band_gap_eV": 4.73, "least_direct_gap_eV": 4.73, "magnetic_order": "none"}, "structure": {"cell": {"a": 5.658}, "sites": [["Mg", "4a", 0, 0, 0], ["S", "4c", 0.25, 0.25, 0.25]], "relaxed_in": "r²SCANh", "starting_structure": "a calculated one from the Open Quantum Materials Database", "before_relaxation": {"space_group": "F-43m", "cell": {"a": 5.68}, "sites": [["Mg", "4a", 0, 0, 0], ["S", "4c", 0.25, 0.25, 0.25]]}}, "notes_on_the_results": {"notes": ["Relaxed MgS: space group F-43m, 2 atoms in the primitive cell, 22.64 Å³ per atom, 2.07 g/cm³", "Neighbours: Mg has 4 S at 2.45 Å [MgS₄ tetrahedron]. S has 4 Mg at 2.45 Å.", "Formation energy: −1.675 eV per atom, from hcp Mg (space group P6_3/mmc) and orthorhombic S₈ (space group Fddd).", "Magnetism: no moments.", "r²SCAN had relaxed the crystal to 22.70 Å³ per atom.", "Band gap (r²SCANh): 4.73 eV, direct, at Γ. On this structure r²SCAN's gap is 4.15 eV, and direct."]}, "run_times": {"this_calculation": ["r²SCAN single point, 4 runs (2 atoms): from 2 s to 5 s (both of those: 9×9×9 k-mesh) on 4 vCPUs, summing to 12 s.", "r²SCAN relaxation (2 atoms, 6×6×6 k-mesh, 2 steps): 4 s on 4 vCPUs (Intel Xeon Platinum 8488C).", "r²SCANh relaxation (2 atoms, 4×4×4 k-mesh, 4 steps): 4 s on 16 vCPUs (AMD EPYC 9R45).", "r²SCAN single point with band energies, 4 runs (2 atoms, 6×6×6 k-mesh): from 2 s to 9 s (both of those: bands at 11 k-points) on 4 vCPUs, summing to 18 s.", "r²SCANh single point with band energies (2 atoms, 5×5×5 k-mesh, bands at 2 k-points): 4 s on 16 vCPUs (AMD EPYC).", "Together these used 4.4 vCPU-minutes."]}}